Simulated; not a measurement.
{"formula": "Ag2BeSnS4", "space_group": "I-42m", "property": "Seebeck coefficient against doping and temperature", "of": {"carriers": "electrons"}, "method": {"name": "Boltzmann equation at a constant relaxation time, on r²SCAN's bands with spin–orbit coupling", "program": "The DFT code and BoltzTraP2 26.3.1", "known_error": "In our tests on 18 doped crystals with gaps under 1 eV in r²SCAN, it missed 76 measured coefficients by 24 μV/K in the median, and nine in ten by under 100."}, "notes": ["BoltzTraP2 interpolated the bands from 123 k-points that symmetry leaves distinct, and misses further points near the edges by about 1 meV.", "Each mass is that of one parabolic band with as many electrons and the same conductivity or Seebeck coefficient. Those are of the electrons alone, and count the undoped crystal's own among them.", "The values without an axis are for grains of all orientations side by side.", "While one sign of carrier conducts, the coefficient depends on how the relaxation time changes with energy, and not on its length. The second set of values has scattering in proportion to the density of states, which in doped crystals missed measurements by more, nearly always falling short, and sometimes had the wrong sign.", "Doping only moves the Fermi level in the static crystal's bands, which is crude at 10²¹ per cm³. Phonon drag and polarons are left out, and whether the crystal can be so doped or so heated isn't calculated.", "The remaining notes are on the crystal's structure and ground state.", "r²SCAN puts Cu's and Ag's filled d levels too high, so such a compound's gap is typically 0.6 to 1.1 eV too narrow, and can close."], "caution": "Some of these results are doubtful; see the notes after them.", "values": {"net_doping_per_cm3": [1e+18, 1e+19, 1e+20, 1e+21], "seebeck_coefficient_microvolt_per_K": {"300 K": [-300, -128, -41, null], "600 K": [-399, -213, -95, null], "900 K": [-389, -286, -150, null]}, "seebeck_coefficient_with_scattering_by_density_of_states_microvolt_per_K": {"300 K": [-244, -81, -2, null], "600 K": [-332, -147, -12, null], "900 K": [-361, -197, -39, null]}, "seebeck_coefficient_by_axis_microvolt_per_K": {"a": {"300 K": [-300, -128, -42, null], "600 K": [-400, -214, -99, null], "900 K": [-401, -290, -156, null]}, "c": {"300 K": [-300, -128, -38, null], "600 K": [-396, -209, -79, null], "900 K": [-338, -268, -118, null]}}, "conductivity_over_relaxation_time_1e18_per_ohm_m_s": {"300 K": [0.12, 1.2, 8.1, null], "600 K": [0.11, 1.0, 7.7, null], "900 K": [0.13, 0.89, 7.0, null]}, "conductivity_over_relaxation_time_by_axis_1e18_per_ohm_m_s": {"a": {"300 K": [0.15, 1.4, 9.9, null], "600 K": [0.13, 1.3, 9.5, null], "900 K": [0.16, 1.1, 8.8, null]}, "c": {"300 K": [0.071, 0.66, 4.5, null], "600 K": [0.061, 0.58, 4.1, null], "900 K": [0.075, 0.48, 3.5, null]}}, "undoped_seebeck_coefficient_microvolt_per_K": {"600 K": -429, "900 K": -306}, "undoped_seebeck_coefficient_with_scattering_by_density_of_states_microvolt_per_K": {"600 K": -638, "900 K": -412}, "undoped_seebeck_coefficient_by_axis_microvolt_per_K": {"a": {"600 K": -473, "900 K": -334}, "c": {"600 K": -267, "900 K": -193}}, "undoped_conductivity_over_relaxation_time_1e18_per_ohm_m_s": {"600 K": 0.0033, "900 K": 0.078}, "undoped_conductivity_over_relaxation_time_by_axis_1e18_per_ohm_m_s": {"a": {"600 K": 0.0039, "900 K": 0.093}, "c": {"600 K": 0.0021, "900 K": 0.047}}, "undoped_carriers_of_each_sign_per_cm3": {"600 K": 2.5e+16, "900 K": 7.2e+17}, "fermi_level_above_the_conduction_band_bottom_eV": {"300 K": [-0.02, 0.06, 0.27, null], "600 K": [-0.11, 0.03, 0.25, null], "900 K": [-0.2, -0.04, 0.21, null]}, "conductivity_mass_in_electron_masses": {"300 K": [0.23, 0.24, 0.35, null], "600 K": [0.26, 0.27, 0.37, null], "900 K": [0.31, 0.32, 0.4, null]}, "seebeck_mass_in_electron_masses": {"300 K": [0.22, 0.23, 0.3, null], "600 K": [0.24, 0.25, 0.37, null], "900 K": [0.3, 0.31, 0.44, null]}, "highest_power_factor_over_relaxation_time_1e10_W_per_m_K2_s": {"300 K": 4.9, "600 K": 15, "900 K": 28}, "doping_at_that_power_factor_per_cm3": {"300 K": 4e+20, "600 K": 5e+20, "900 K": 6e+20}, "seebeck_coefficient_at_that_power_factor_microvolt_per_K": {"300 K": -45, "600 K": -74, "900 K": -96}, "with_a_coefficient_of_at_least_100_microvolt_per_K": {"highest_power_factor_over_relaxation_time_1e10_W_per_m_K2_s": {"300 K": 1.9, "600 K": 6.4, "900 K": 28}, "doping_at_that_power_factor_per_cm3": {"300 K": 9e+18, "600 K": 8e+19, "900 K": 6e+20}, "seebeck_coefficient_at_that_power_factor_microvolt_per_K": {"300 K": -135, "600 K": -100, "900 K": -100}}, "gap_of_these_bands_eV": 0.78}, "structure": {"cell": {"a": 5.25, "c": 12.269}, "sites": [["Ag", "4d", 0, 0.5, 0.25], ["Be", "2a", 0, 0, 0], ["Sn", "2b", 0, 0, 0.5], ["S", "8i", 0.2258, 0.2258, 0.108]], "relaxed_in": "r²SCAN", "starting_structure": "a calculated one, made by putting other elements into a structure from the Materials Project or the Crystallography Open Database and relaxing it with the learned potential PET-OMat"}, "ground_state": {"method": "r²SCAN", "program": "dft", "energy_above_hull_meV_per_atom": 36, "magnetic_order": "none"}, "notes_on_the_results": {"notes": ["The undoped crystal's own electrons and holes change the coefficient by 10 μV/K or more up to 10¹⁸ per cm³ at 900 K, and the second set's often at heavier doping and lower temperature too. Those values hang on the gap, and on giving electrons and holes the same relaxation time. r²SCAN usually makes a gap too narrow. HSE06 gives these bands a gap of 1.45 eV.", "The bands have a gap of 0.78 eV, against a gap of 0.79 eV without spin–orbit coupling.", "Within 0.3 eV of their bottom, the conduction bands have minima at Γ (one valley).", "The undoped values hang on the gap, and the coefficient above all on the assumption that electrons and holes have the same relaxation time. At 600 K they hold only for a perfect crystal, since a real one's defects can outnumber so few carriers. At 300 K the gap is too wide for the sums to give them.", "A null Seebeck coefficient at one doping is where the Fermi level would lie over 0.5 eV beyond the gap, which wasn't calculated.", "The highest power factor is sought among the dopings of 10¹⁷ to 10²¹ per cm³ that give the coefficient the carriers' own sign, and leave the Fermi level within 0.5 eV of the gap. At 300, 600 and 900 K its coefficient is under 100 μV/K in size, so the carriers' own conduction of heat would leave a poor thermoelectric."]}, "run_times": {"this_property": ["r²SCAN+SOC single point with band energies, 3 runs (8 atoms, 147 k-points): from 10 s (bands at 30 k-points) to 18 s (bands at 82 k-points) on 16 vCPUs (AMD EPYC), summing to 39 s.", "r²SCAN+SOC single point with band energies (8 atoms, 147 k-points, bands at 3 k-points): 19 s on 4 vCPUs (AMD EPYC).", "BoltzTraP2, band interpolation and Boltzmann transport (8 atoms, 8 bands, 123 irreducible k-points): 10 s on 4 vCPUs (AMD EPYC).", "BoltzTraP2, band interpolation and search for valleys (8 atoms, 8 bands, 123 irreducible k-points): 9 s on 4 vCPUs (AMD EPYC).", "Together these used 13 vCPU-minutes."]}}